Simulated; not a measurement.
{"formula": "Ra2Cu2VF12", "space_group": "P-1", "property": "electric field gradients and quadrupole couplings", "method": {"name": "r²SCAN+U (U = 3 eV on Cu and 1 eV on V)", "program": "dft", "known_error": "In our tests on 74 crystals, none a known magnet or with a U, 83 quadrupole couplings lay typically 10% from the measured ones, but small ones can be far off, and in four salts with nearly degenerate d orbitals Fe's Mössbauer splittings were mostly 1.6 to 3 times too large."}, "notes": ["The gradients are for atoms at rest. Vzz is the tensor's principal value of largest size. A coupling is the size of eQVzz/h, for the isotope's tabulated quadrupole moment Q (Stone, IAEA, INDC(NDS)-0833, 2021). A site's number counts its element's sites in the structure's order.", "We haven't compared a gradient at Ra with measurement, so the known error doesn't cover it.", "The gradients are those of the magnetic state, whose order, uneven filling of the orbitals or slight distortion can give a site a gradient or an asymmetry that the structure's symmetry forbids. Where it makes a site's atoms differ, the largest is given. An NQR line leaves out the hyperfine field of that order, which would split it.", "The values leave out spin–orbit coupling.", "The remaining notes are on the crystal's structure and ground state.", "Nearly all the compounds of Ra from which the hull is built are copies of like elements' compounds, so a missing competing phase is likelier than usual.", "In our tests on five chlorides and bromides, the gap in r²SCAN with a U was up to 1.5 eV too narrow. We have tested no fluoride, whose gap may be several eV too narrow.", "r²SCAN+U can choose the wrong magnetic order, or give one to a crystal that really has none."], "caution": "Some of these results are doubtful; see the notes after them.", "values": {"sites": {"Ra": {"Vzz_1e21_V_per_m2": -9.97, "asymmetry": 0.61}, "Cu": {"Vzz_1e21_V_per_m2": 20.2, "asymmetry": 0.94, "Vzz_axis": "towards a neighbouring F", "isotope": "63Cu", "quadrupole_coupling_size_MHz": 107, "highest_NQR_line_MHz": 61.0}, "V": {"Vzz_1e21_V_per_m2": 7.19, "asymmetry": 0.46, "isotope": "51V", "quadrupole_coupling_size_MHz": 9.03, "highest_NQR_line_MHz": 1.89}, "F1": {"Vzz_1e21_V_per_m2": 5.59, "asymmetry": 0.32}, "F2": {"Vzz_1e21_V_per_m2": 8.57, "asymmetry": 0.11}, "F3": {"Vzz_1e21_V_per_m2": 5.28, "asymmetry": 0.59}, "F4": {"Vzz_1e21_V_per_m2": 8.04, "asymmetry": 0.11}, "F5": {"Vzz_1e21_V_per_m2": 8.1, "asymmetry": 0.79}, "F6": {"Vzz_1e21_V_per_m2": 9.53, "asymmetry": 0.27}}}, "structure": {"cell": {"a": 5.381, "b": 7.169, "c": 7.438, "alpha": 65.15, "beta": 69.61, "gamma": 71.9}, "sites": [["Ra", "2i", 0.2213, 0.2881, 0.286], ["Cu", "2i", 0.45, 0.7134, 0.3319], ["V", "1a", 0, 0, 0], ["F", "2i", 0.0424, 0.7431, 0.9964], ["F", "2i", 0.0951, 0.8852, 0.2522], ["F", "2i", 0.2364, 0.4561, 0.5573], ["F", "2i", 0.3254, 0.8455, 0.5282], ["F", "2i", 0.3613, 1.0085, 0.8612], ["F", "2i", 0.4585, 0.4095, 0.8646]], "relaxed_in": "r²SCAN+U (U = 3 eV on Cu and 1 eV on V)", "starting_structure": "a guess, made by putting other elements into another crystal's structure, with its cell estimated from like compounds, by learned potentials and a fit to DFT's volumes"}, "ground_state": {"method": "r²SCAN+U", "program": "dft", "energy_above_hull_meV_per_atom": 2, "magnetic_order": "ferrimagnetic", "kind_of_order_is_decided_in_this_method": false}, "notes_on_the_results": {"notes": ["By Löwdin's projections, Cu's d orbitals hold 9.17 electrons, and dxy + dx²−y² − (dxz + dyz)/2 − dz² is +0.69, with z along the axis of Vzz. These counts move charge from anions to cations, so they compare only between sites with like neighbours, and to about 0.03 electron. A positive imbalance makes Vzz more positive, but uneven p orbitals, which aren't counted, often outweigh it.", "Where the asymmetry is near 1, Vzz's sign and axis say little.", "The remaining notes are on the crystal's structure and ground state.", "The magnetic order is undecided, since the lowest states are too close to rank with confidence.", "The electrons with a U may settle in several states, and this is the lowest that a search found in this cell."]}, "run_times": {"this_property": ["r²SCAN+U single point with electric field gradients (17 atoms, 192 k-points, spin-polarised): 83 s on 16 vCPUs (Intel Xeon).", "r²SCAN+U single point (17 atoms, 192 k-points, spin-polarised): 1.9 min on 16 vCPUs (Intel Xeon).", "Together these used 53 vCPU-minutes."]}}